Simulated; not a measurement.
{"formula": "C18H16BrNO4", "space_group": "P2_1", "property": "electric field gradients and quadrupole couplings", "method": {"name": "r²SCAN+rVV10", "program": "dft", "known_error": "In our tests on 74 crystals, 83 quadrupole couplings of various elements lay typically 10% from the measured ones, and within 25% four times in five, though small ones can be far off."}, "notes": ["The gradients are for atoms at rest. Vzz is the tensor's principal value of largest size. A coupling is the size of eQVzz/h, for the isotope's tabulated quadrupole moment Q (Stone, IAEA, INDC(NDS)-0833, 2021). A site's number counts its element's sites in the structure's order.", "Our tests had no ²H, and no ¹⁴N in a molecule. Where water or a CH₃, NH₃ or NH₄ group turns, a measured coupling is an average, and can be far smaller.", "The remaining notes are on the crystal's structure and ground state.", "In a crystal of molecules, the gap in r²SCAN+rVV10 was typically 35 to 45% narrower than by G₀W₀ in our tests."], "caution": "Some of these results are doubtful; see the notes after them.", "values": {"sites": {"C1": {"Vzz_1e21_V_per_m2": 3.57, "asymmetry": 0.99}, "C2": {"Vzz_1e21_V_per_m2": -1.09, "asymmetry": 0.74}, "C3": {"Vzz_1e21_V_per_m2": 5.16, "asymmetry": 0.03}, "C4": {"Vzz_1e21_V_per_m2": 2.68, "asymmetry": 0.12}, "C5": {"Vzz_1e21_V_per_m2": 3.09, "asymmetry": 0.09}, "C6": {"Vzz_1e21_V_per_m2": 1.84, "asymmetry": 0.59}, "C7": {"Vzz_1e21_V_per_m2": 3.53, "asymmetry": 0.58}, "C8": {"Vzz_1e21_V_per_m2": 2.8, "asymmetry": 0.04}, "C9": {"Vzz_1e21_V_per_m2": 3.1, "asymmetry": 0.12}, "C10": {"Vzz_1e21_V_per_m2": -2.55, "asymmetry": 0.16}, "C11": {"Vzz_1e21_V_per_m2": 2.77, "asymmetry": 0.18}, "C12": {"Vzz_1e21_V_per_m2": 2.66, "asymmetry": 0.14}, "C13": {"Vzz_1e21_V_per_m2": 2.85, "asymmetry": 0.42}, "C14": {"Vzz_1e21_V_per_m2": 2.87, "asymmetry": 0.84}, "C15": {"Vzz_1e21_V_per_m2": 3.18, "asymmetry": 0.04}, "C16": {"Vzz_1e21_V_per_m2": 3.42, "asymmetry": 0.33}, "C17": {"Vzz_1e21_V_per_m2": 2.66, "asymmetry": 0.59}, "C18": {"Vzz_1e21_V_per_m2": 2.73, "asymmetry": 0.09}, "H1": {"Vzz_1e21_V_per_m2": 2.73, "asymmetry": 0.08, "isotope": "2H", "quadrupole_coupling_size_MHz": 0.189, "highest_NQR_line_MHz": 0.145}, "H2": {"Vzz_1e21_V_per_m2": 3.23, "asymmetry": 0.18, "isotope": "2H", "quadrupole_coupling_size_MHz": 0.224, "highest_NQR_line_MHz": 0.178}, "H3": {"Vzz_1e21_V_per_m2": 2.81, "asymmetry": 0.07, "isotope": "2H", "quadrupole_coupling_size_MHz": 0.194, "highest_NQR_line_MHz": 0.149}, "H4": {"Vzz_1e21_V_per_m2": 2.66, "asymmetry": 0.02, "isotope": "2H", "quadrupole_coupling_size_MHz": 0.184, "highest_NQR_line_MHz": 0.139}, "H5": {"Vzz_1e21_V_per_m2": 2.73, "asymmetry": 0.09, "isotope": "2H", "quadrupole_coupling_size_MHz": 0.188, "highest_NQR_line_MHz": 0.145}, "H6": {"Vzz_1e21_V_per_m2": 2.71, "asymmetry": 0.05, "isotope": "2H", "quadrupole_coupling_size_MHz": 0.187, "highest_NQR_line_MHz": 0.143}, "H7": {"Vzz_1e21_V_per_m2": 2.71, "asymmetry": 0.09, "isotope": "2H", "quadrupole_coupling_size_MHz": 0.187, "highest_NQR_line_MHz": 0.145}, "H8": {"Vzz_1e21_V_per_m2": 2.9, "asymmetry": 0.05, "isotope": "2H", "quadrupole_coupling_size_MHz": 0.201, "highest_NQR_line_MHz": 0.153}, "H9": {"Vzz_1e21_V_per_m2": 2.83, "asymmetry": 0.06, "isotope": "2H", "quadrupole_coupling_size_MHz": 0.196, "highest_NQR_line_MHz": 0.15}, "H10": {"Vzz_1e21_V_per_m2": 2.86, "asymmetry": 0.06, "isotope": "2H", "quadrupole_coupling_size_MHz": 0.198, "highest_NQR_line_MHz": 0.152}, "H11": {"Vzz_1e21_V_per_m2": 2.84, "asymmetry": 0.05, "isotope": "2H", "quadrupole_coupling_size_MHz": 0.196, "highest_NQR_line_MHz": 0.15}, "H12": {"Vzz_1e21_V_per_m2": 2.82, "asymmetry": 0.07, "isotope": "2H", "quadrupole_coupling_size_MHz": 0.195, "highest_NQR_line_MHz": 0.15}, "H13": {"Vzz_1e21_V_per_m2": 2.64, "asymmetry": 0.08, "isotope": "2H", "quadrupole_coupling_size_MHz": 0.182, "highest_NQR_line_MHz": 0.141}, "H14": {"Vzz_1e21_V_per_m2": 2.86, "asymmetry": 0.07, "isotope": "2H", "quadrupole_coupling_size_MHz": 0.197, "highest_NQR_line_MHz": 0.151}, "H15": {"Vzz_1e21_V_per_m2": 2.67, "asymmetry": 0.09, "isotope": "2H", "quadrupole_coupling_size_MHz": 0.184, "highest_NQR_line_MHz": 0.142}, "H16": {"Vzz_1e21_V_per_m2": 2.9, "asymmetry": 0.06, "isotope": "2H", "quadrupole_coupling_size_MHz": 0.2, "highest_NQR_line_MHz": 0.153}, "O1": {"Vzz_1e21_V_per_m2": 17.1, "asymmetry": 0.99, "isotope": "17O", "quadrupole_coupling_size_MHz": 10.6, "highest_NQR_line_MHz": 2.8}, "O2": {"Vzz_1e21_V_per_m2": 15.4, "asymmetry": 0.31, "isotope": "17O", "quadrupole_coupling_size_MHz": 9.52, "highest_NQR_line_MHz": 2.8}, "O3": {"Vzz_1e21_V_per_m2": -14.4, "asymmetry": 0.03, "isotope": "17O", "quadrupole_coupling_size_MHz": 8.93, "highest_NQR_line_MHz": 2.68}, "O4": {"Vzz_1e21_V_per_m2": -13.5, "asymmetry": 0.3, "isotope": "17O", "quadrupole_coupling_size_MHz": 8.36, "highest_NQR_line_MHz": 2.47}, "N": {"Vzz_1e21_V_per_m2": -7.71, "asymmetry": 0.18, "isotope": "14N", "quadrupole_coupling_size_MHz": 3.81, "highest_NQR_line_MHz": 3.03}, "Br": {"Vzz_1e21_V_per_m2": 77.9, "asymmetry": 0.11, "Vzz_axis": "towards a neighbouring C", "isotope": "79Br", "quadrupole_coupling_size_MHz": 582, "highest_NQR_line_MHz": 291}}}, "structure": {"cell": {"a": 9.387, "b": 8.176, "c": 10.478, "beta": 94.74}, "sites": [["C", "2a", 0.0119, -0.0255, 0.2913], ["C", "2a", 0.0276, 0.5248, 0.8448], ["C", "2a", 0.0563, 0.5, 0.4958], ["C", "2a", 0.1008, 0.0753, 0.0842], ["C", "2a", 0.1527, 0.362, 0.1843], ["C", "2a", 0.1924, 0.2077, 0.1485], ["C", "2a", 0.2098, 0.9367, 0.0736], ["C", "2a", 0.259, 0.47, 0.2328], ["C", "2a", 0.2583, 0.1662, 0.6916], ["C", "2a", 0.3351, 0.155, 0.1607], ["C", "2a", 0.3176, 0.1681, 0.5739], ["C", "2a", 0.3294, 0.2413, 0.7972], ["C", "2a", 0.4002, 0.4189, 0.2474], ["C", "2a", 0.4396, 0.2612, 0.2129], ["C", "2a", 0.4484, 0.2451, 0.5639], ["C", "2a", 0.4689, 0.8976, 0.0942], ["C", "2a", 0.4601, 0.3192, 0.7871], ["C", "2a", 0.4803, 0.8204, 0.3301], ["H", "2a", 0.0488, -0.0532, 0.5282], ["H", "2a", 0.0295, 0.6877, 0.0417], ["H", "2a", 0.042, 0.4005, 0.1709], ["H", "2a", 0.079, 0.4201, 0.8949], ["H", "2a", 0.1396, 0.4113, 0.4799], ["H", "2a", 0.1041, 0.6252, 0.8491], ["H", "2a", 0.0717, 0.6109, 0.4413], ["H", "2a", 0.1572, 0.1059, 0.7026], ["H", "2a", 0.2324, 0.5938, 0.2592], ["H", "2a", 0.2634, 0.1086, 0.4909], ["H", "2a", 0.282, 0.2394, 0.8883], ["H", "2a", 0.3776, 0.8784, 0.339], ["H", "2a", 0.4321, 0.8028, 0.0256], ["H", "2a", 0.4825, 0.5008, 0.2873], ["H", "2a", 0.4547, 0.474, 0.9519], ["H", "2a", 0.4966, 0.2452, 0.4735], ["O", "2a", 0.0549, 0.1168, 0.9557], ["O", "2a", 0.072, 0.5471, 0.6289], ["O", "2a", 0.1077, 0.8796, 0.3238], ["O", "2a", 0.1842, 0.8001, 0.0301], ["N", "2a", 0.3426, 0.9938, 0.1133], ["Br", "2a", 0.3643, 0.7061, 0.7539]], "relaxed_in": "r²SCAN+rVV10", "starting_structure": "a measured one from the Crystallography Open Database"}, "ground_state": {"method": "r²SCAN+rVV10", "program": "dft", "energy_above_hull_meV_per_atom": 239, "magnetic_order": "none"}, "notes_on_the_results": {"notes": ["Among the atoms of Br, Vzz lies along 2 different directions.", "By Löwdin's projections, Br's p orbital along the axis of Vzz holds 1.18 electrons, and the two across it 1.94 each on average. These counts move charge from anions to cations, so they compare only between sites with like neighbours, and to about 0.03 electron. In our tests such counts followed large changes of a gradient, but not always those of about 10%.", "Where the asymmetry is near 1, Vzz's sign and axis say little.", "The remaining notes are on the crystal's structure and ground state.", "Its volume ends 6% smaller than in the measured structure from which it began. The calculation leaves out thermal and zero-point expansion."]}, "run_times": {"this_property": ["r²SCAN+rVV10 single point with electric field gradients (80 atoms, 54 k-points): 29 s on 16 vCPUs (AMD EPYC).", "r²SCAN+rVV10 single point (80 atoms, 54 k-points): 49 s on 16 vCPUs (AMD EPYC).", "Together these used 21 vCPU-minutes."]}}